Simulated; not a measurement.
{"material": "amorphous B₀.₉Al₀.₁O₁.₂₉N₀.₁₄ on GaN", "family": "amorphous insulators on GaN and silicon carbide", "design": {"channel": "GaN", "host": "B", "guest": "Al", "share": 0.1, "nitrogen": 0.1}, "what": "one periodic stack of amorphous B₀.₉Al₀.₁O₁.₂₉N₀.₁₄ and GaN(0001), with two interfaces", "formula": "Al6Ga120B53H18N129O84", "method": "Quenched from the melt with the learned potential PET-MAD, and partly relaxed in r²SCAN with the channel's inner planes held. The barriers use this stack's line-up, HSE06 edges for the channel, and dielectric-dependent PBE0 edges for the vibrating glass. The channel is two mirrored halves, whose backs are capped with hydrogen and face each other across a gap.", "check_against_measurements": {"summary": "Barriers for holes were compared with 18 photoemission values from three groups, mostly of simple oxides on GaN. A change of insulator within one group's values was 0.63 eV off, against 1.03 eV for predicting no change, but among the metal oxides alone it was hardly better than predicting no change. Barriers for electrons failed the same check (1.6 eV off, no better than no change), and oxynitrides, the interface's own dipole and the other properties are unchecked.", "properties": {"barrier for holes": {"bar": "missed, with an error in a change of 0.63 eV, where 0.5 was allowed and predicting no change gives 1.03", "least_change_taken_as_resolved": "0.65 eV"}}, "failed": {"barrier for electrons": "an error in a change of 1.63 eV, against a bar of 0.50 and 1.60 for predicting no change"}}, "known_limit": "Against 12 measured cases on GaN and SiC, ten of this method's conduction edges were within about 0.8 eV, as often high as low. MgO's was about 3 eV too low, and that of an oxide of Al and Ti 1.5 eV too high. So a change in the barrier for electrons between insulators was no better than predicting none.", "caveats": ["By our own rule, a cell is partly crystallised if its cations' strongest Bragg peak is over half a perfect crystal's. Glassy ones have 0.15 to 0.4 of it, and some lie between.", "The hybrid's gaps of these glasses can miss those of real films by about 2 eV either way. Silica's is 9.9 eV against a measured 8.9 (Afanas'ev and Stesmans, 2000), and MgO's barriers on GaN are 2.3 eV for holes and 0.1 for electrons, against a measured 1.2 and 2.8 (Supardan and colleagues, 2019)."], "quench_ps": 13.8, "partly_crystallised": false, "strongest_bragg_peak_of_the_cations": 0.143, "barriers_ev": {"electrons": 5.271, "holes": 0.515}, "r2scan_gap_at_one_k_point_ev": 0.086, "largest_force_left_ev_angstrom": 0.076, "structure_from_learned_potential": {"lattice_angstrom": [[9.567, 5.524, 0.0], [-9.567, 5.524, 0.0], [0.0, 0.0, 50.057]], "sites_fractional": [["Ga", 0.9982, 0.4999, 0.5538], ["Ga", 0.1732, 0.8391, 0.5586], ["Ga", 0.9977, 0.0021, 0.559], ["Ga", 0.1707, 0.3395, 0.5613], ["Ga", 0.3311, 0.6714, 0.5586], ["Ga", 0.3324, 0.1728, 0.559], ["Ga", 0.5032, 0.5142, 0.5604], ["Ga", 0.6711, 0.8388, 0.5567], ["Ga", 0.5026, 0.0115, 0.5593], ["Ga", 0.6682, 0.3396, 0.5614], ["Ga", 0.8398, 0.676, 0.5606], ["Ga", 0.8342, 0.1645, 0.5622], ["N", 0.1647, 0.6676, 0.5462], ["N", 0.3365, 0.0074, 0.5463], ["N", 0.1642, 0.1705, 0.548], ["N", 0.3361, 0.508, 0.5468], ["N", 0.4997, 0.8402, 0.5486], ["N", 0.5013, 0.3436, 0.5486], ["N", 0.6719, 0.6706, 0.547], ["N", 0.8348, 0.0036, 0.5455], ["N", 0.6724, 0.1746, 0.5482], ["N", 0.8345, 0.5062, 0.5477], ["N", 0.0074, 0.8399, 0.5471], ["N", 0.0003, 0.3338, 0.5482], ["Ga", 0.1673, 0.6677, 0.5071], ["Ga", 0.3339, 0.0012, 0.5078], ["Ga", 0.1661, 0.167, 0.5087], ["Ga", 0.3337, 0.5003, 0.5083], ["Ga", 0.4999, 0.8346, 0.5083], ["Ga", 0.5004, 0.335, 0.509], ["Ga", 0.6672, 0.6662, 0.5081], ["Ga", 0.8342, 0.0012, 0.5075], ["Ga", 0.6684, 0.1682, 0.509], ["Ga", 0.8317, 0.5006, 0.508], ["Ga", 0.0008, 0.8343, 0.5083], ["Ga", 0.9999, 0.3311, 0.5084], ["N", 0.0, 0.5, 0.4958], ["N", 0.1667, 0.8333, 0.4958], ["N", 0.0, 0.0, 0.4958], ["N", 0.1667, 0.3333, 0.4958], ["N", 0.3333, 0.6667, 0.4958], ["N", 0.3333, 0.1667, 0.4958], ["N", 0.5, 0.5, 0.4958], ["N", 0.6667, 0.8333, 0.4958], ["N", 0.5, 0.0, 0.4958], ["N", 0.6667, 0.3333, 0.4958], ["N", 0.8333, 0.6667, 0.4958], ["N", 0.8333, 0.1667, 0.4958], ["Ga", 0.0, 0.5, 0.4567], ["Ga", 0.1667, 0.8333, 0.4567], ["Ga", 0.0, 0.0, 0.4567], ["Ga", 0.1667, 0.3333, 0.4567], ["Ga", 0.3333, 0.6667, 0.4567], ["Ga", 0.3333, 0.1667, 0.4567], ["Ga", 0.5, 0.5, 0.4567], ["Ga", 0.6667, 0.8333, 0.4567], ["Ga", 0.5, 0.0, 0.4567], ["Ga", 0.6667, 0.3333, 0.4567], ["Ga", 0.8333, 0.6667, 0.4567], ["Ga", 0.8333, 0.1667, 0.4567], ["N", 0.1667, 0.6667, 0.444], ["N", 0.3333, 1.0, 0.444], ["N", 0.1667, 0.1667, 0.444], ["N", 0.3333, 0.5, 0.444], ["N", 0.5, 0.8333, 0.444], ["N", 0.5, 0.3333, 0.444], ["N", 0.6667, 0.6667, 0.444], ["N", 0.8333, 1.0, 0.444], ["N", 0.6667, 0.1667, 0.444], ["N", 0.8333, 0.5, 0.444], ["N", 0.0, 0.8333, 0.444], ["N", 1.0, 0.3333, 0.444], ["Ga", 0.1667, 0.6667, 0.4049], ["Ga", 0.3333, 1.0, 0.4049], ["Ga", 0.1667, 0.1667, 0.4049], ["Ga", 0.3333, 0.5, 0.4049], ["Ga", 0.5, 0.8333, 0.4049], ["Ga", 0.5, 0.3333, 0.4049], ["Ga", 0.6667, 0.6667, 0.4049], ["Ga", 0.8333, 1.0, 0.4049], ["Ga", 0.6667, 0.1667, 0.4049], ["Ga", 0.8333, 0.5, 0.4049], ["Ga", 0.0, 0.8333, 0.4049], ["Ga", 1.0, 0.3333, 0.4049], ["N", 0.0, 0.5, 0.3921], ["N", 0.1667, 0.8333, 0.3921], ["N", 0.0, 0.0, 0.3921], ["N", 0.1667, 0.3333, 0.3921], ["N", 0.3333, 0.6667, 0.3921], ["N", 0.3333, 0.1667, 0.3921], ["N", 0.5, 0.5, 0.3921], ["N", 0.6667, 0.8333, 0.3921], ["N", 0.5, 0.0, 0.3921], ["N", 0.6667, 0.3333, 0.3921], ["N", 0.8333, 0.6667, 0.3921], ["N", 0.8333, 0.1667, 0.3921], ["Ga", 0.0, 0.5, 0.353], ["Ga", 0.1667, 0.8333, 0.353], ["Ga", 0.0, 0.0, 0.353], ["Ga", 0.1667, 0.3333, 0.353], ["Ga", 0.3333, 0.6667, 0.353], ["Ga", 0.3333, 0.1667, 0.353], ["Ga", 0.5, 0.5, 0.353], ["Ga", 0.6667, 0.8333, 0.353], ["Ga", 0.5, 0.0, 0.353], ["Ga", 0.6667, 0.3333, 0.353], ["Ga", 0.8333, 0.6667, 0.353], ["Ga", 0.8333, 0.1667, 0.353], ["N", 0.1667, 0.6667, 0.3402], ["N", 0.3333, 1.0, 0.3402], ["N", 0.1667, 0.1667, 0.3402], ["N", 0.3333, 0.5, 0.3402], ["N", 0.5, 0.8333, 0.3402], ["N", 0.5, 0.3333, 0.3402], ["N", 0.6667, 0.6667, 0.3402], ["N", 0.8333, 1.0, 0.3402], ["N", 0.6667, 0.1667, 0.3402], ["N", 0.8333, 0.5, 0.3402], ["N", 0.0, 0.8333, 0.3402], ["N", 1.0, 0.3333, 0.3402], ["H", 0.3333, 1.0, 0.3198], ["H", 0.1667, 0.1667, 0.3198], ["H", 0.3333, 0.5, 0.3198], ["H", 0.5, 0.8333, 0.3198], ["H", 0.6667, 0.6667, 0.3198], ["H", 0.6667, 0.1667, 0.3198], ["H", 0.8333, 0.5, 0.3198], ["H", 0.0, 0.8333, 0.3198], ["H", 1.0, 0.3333, 0.3198], ["Ga", 0.9951, 0.4911, 0.9982], ["Ga", 0.1877, 0.8376, 0.9991], ["Ga", 0.004, 0.9992, 0.9985], ["Ga", 0.1617, 0.3269, 0.001], ["Ga", 0.3308, 0.6838, 0.9959], ["Ga", 0.3299, 0.1618, 0.0007], ["Ga", 0.4953, 0.4981, 0.0064], ["Ga", 0.6701, 0.8326, 0.0063], ["Ga", 0.488, 0.9928, 0.9998], ["Ga", 0.6601, 0.3201, 0.9999], ["Ga", 0.8362, 0.6576, 0.9979], ["Ga", 0.8254, 0.1606, 0.9997], ["N", 0.16, 0.6595, 0.0125], ["N", 0.3332, 0.0042, 0.0158], ["N", 0.1661, 0.1646, 0.0131], ["N", 0.331, 0.5044, 0.0118], ["N", 0.5034, 0.8301, 0.013], ["N", 0.4981, 0.332, 0.0121], ["N", 0.6698, 0.6635, 0.0119], ["N", 0.8368, 0.9983, 0.0125], ["N", 0.6577, 0.1545, 0.0143], ["N", 0.8286, 0.4897, 0.012], ["N", 0.0056, 0.8292, 0.0095], ["N", 0.9932, 0.3252, 0.0133], ["Ga", 0.1655, 0.6653, 0.0512], ["Ga", 0.3333, 0.0002, 0.0531], ["Ga", 0.1668, 0.1666, 0.0519], ["Ga", 0.3308, 0.5013, 0.0516], ["Ga", 0.4982, 0.8328, 0.0522], ["Ga", 0.4999, 0.3308, 0.0523], ["Ga", 0.6687, 0.6664, 0.053], ["Ga", 0.836, 0.0026, 0.0522], ["Ga", 0.6653, 0.1645, 0.0522], ["Ga", 0.8336, 0.498, 0.0512], ["Ga", 0.0021, 0.8331, 0.0504], ["Ga", 0.9986, 0.3329, 0.0517], ["N", 0.0, 0.5, 0.0647], ["N", 0.1667, 0.8333, 0.0647], ["N", 0.0, 0.0, 0.0647], ["N", 0.1667, 0.3333, 0.0647], ["N", 0.3333, 0.6667, 0.0647], ["N", 0.3333, 0.1667, 0.0647], ["N", 0.5, 0.5, 0.0647], ["N", 0.6667, 0.8333, 0.0647], ["N", 0.5, 0.0, 0.0647], ["N", 0.6667, 0.3333, 0.0647], ["N", 0.8333, 0.6667, 0.0647], ["N", 0.8333, 0.1667, 0.0647], ["Ga", 0.0, 0.5, 0.1038], ["Ga", 0.1667, 0.8333, 0.1038], ["Ga", 0.0, 0.0, 0.1038], ["Ga", 0.1667, 0.3333, 0.1038], ["Ga", 0.3333, 0.6667, 0.1038], ["Ga", 0.3333, 0.1667, 0.1038], ["Ga", 0.5, 0.5, 0.1038], ["Ga", 0.6667, 0.8333, 0.1038], ["Ga", 0.5, 0.0, 0.1038], ["Ga", 0.6667, 0.3333, 0.1038], ["Ga", 0.8333, 0.6667, 0.1038], ["Ga", 0.8333, 0.1667, 0.1038], ["N", 0.1667, 0.6667, 0.1166], ["N", 0.3333, 1.0, 0.1166], ["N", 0.1667, 0.1667, 0.1166], ["N", 0.3333, 0.5, 0.1166], ["N", 0.5, 0.8333, 0.1166], ["N", 0.5, 0.3333, 0.1166], ["N", 0.6667, 0.6667, 0.1166], ["N", 0.8333, 1.0, 0.1166], ["N", 0.6667, 0.1667, 0.1166], ["N", 0.8333, 0.5, 0.1166], ["N", 0.0, 0.8333, 0.1166], ["N", 1.0, 0.3333, 0.1166], ["Ga", 0.1667, 0.6667, 0.1557], ["Ga", 0.3333, 1.0, 0.1557], ["Ga", 0.1667, 0.1667, 0.1557], ["Ga", 0.3333, 0.5, 0.1557], ["Ga", 0.5, 0.8333, 0.1557], ["Ga", 0.5, 0.3333, 0.1557], ["Ga", 0.6667, 0.6667, 0.1557], ["Ga", 0.8333, 1.0, 0.1557], ["Ga", 0.6667, 0.1667, 0.1557], ["Ga", 0.8333, 0.5, 0.1557], ["Ga", 0.0, 0.8333, 0.1557], ["Ga", 1.0, 0.3333, 0.1557], ["N", 0.0, 0.5, 0.1684], ["N", 0.1667, 0.8333, 0.1684], ["N", 0.0, 0.0, 0.1684], ["N", 0.1667, 0.3333, 0.1684], ["N", 0.3333, 0.6667, 0.1684], ["N", 0.3333, 0.1667, 0.1684], ["N", 0.5, 0.5, 0.1684], ["N", 0.6667, 0.8333, 0.1684], ["N", 0.5, 0.0, 0.1684], ["N", 0.6667, 0.3333, 0.1684], ["N", 0.8333, 0.6667, 0.1684], ["N", 0.8333, 0.1667, 0.1684], ["Ga", 0.0, 0.5, 0.2075], ["Ga", 0.1667, 0.8333, 0.2075], ["Ga", 0.0, 0.0, 0.2075], ["Ga", 0.1667, 0.3333, 0.2075], ["Ga", 0.3333, 0.6667, 0.2075], ["Ga", 0.3333, 0.1667, 0.2075], ["Ga", 0.5, 0.5, 0.2075], ["Ga", 0.6667, 0.8333, 0.2075], ["Ga", 0.5, 0.0, 0.2075], ["Ga", 0.6667, 0.3333, 0.2075], ["Ga", 0.8333, 0.6667, 0.2075], ["Ga", 0.8333, 0.1667, 0.2075], ["N", 0.1667, 0.6667, 0.2203], ["N", 0.3333, 1.0, 0.2203], ["N", 0.1667, 0.1667, 0.2203], ["N", 0.3333, 0.5, 0.2203], ["N", 0.5, 0.8333, 0.2203], ["N", 0.5, 0.3333, 0.2203], ["N", 0.6667, 0.6667, 0.2203], ["N", 0.8333, 1.0, 0.2203], ["N", 0.6667, 0.1667, 0.2203], ["N", 0.8333, 0.5, 0.2203], ["N", 0.0, 0.8333, 0.2203], ["N", 1.0, 0.3333, 0.2203], ["H", 0.3333, 1.0, 0.2407], ["H", 0.1667, 0.1667, 0.2407], ["H", 0.3333, 0.5, 0.2407], ["H", 0.5, 0.8333, 0.2407], ["H", 0.6667, 0.6667, 0.2407], ["H", 0.6667, 0.1667, 0.2407], ["H", 0.8333, 0.5, 0.2407], ["H", 0.0, 0.8333, 0.2407], ["H", 1.0, 0.3333, 0.2407], ["O", 0.7032, 0.1518, 0.7444], ["B", 0.5479, 0.1833, 0.853], ["B", 0.591, 0.7324, 0.6088], ["O", 0.8188, 0.6496, 0.9163], ["B", 0.5749, 0.0756, 0.732], ["B", 0.4964, 0.0485, 0.8093], ["Al", 0.3577, 0.1444, 0.7406], ["N", 0.4578, 0.5246, 0.7743], ["O", 0.4521, 0.3231, 0.7483], ["O", 0.3588, 0.9564, 0.6834], ["B", 0.0828, 0.0858, 0.8559], ["O", 0.946, 0.3134, 0.75], ["O", 0.2947, 0.4461, 0.8759], ["O", 0.7273, 0.4114, 0.6423], ["B", 0.8967, 0.556, 0.7282], ["B", 0.1396, 0.4539, 0.9606], ["O", 0.4464, 0.1178, 0.6338], ["N", 0.9984, 0.5825, 0.7133], ["N", 0.6807, 0.3204, 0.8475], ["O", 0.7397, 0.7516, 0.8428], ["B", 0.6809, 0.9336, 0.8819], ["O", 0.6241, 0.2466, 0.9659], ["Al", 0.3215, 0.6834, 0.6619], ["O", 0.0138, 0.0625, 0.6631], ["B", 0.7342, 0.2364, 0.9555], ["B", 0.1162, 0.578, 0.8005], ["B", 0.0011, 0.3534, 0.821], ["B", 0.9577, 0.2954, 0.8696], ["O", 0.5649, 0.7486, 0.634], ["O", 0.6627, 0.4958, 0.6796], ["O", 0.1892, 0.2085, 0.8662], ["O", 0.4946, 0.0724, 0.8355], ["N", 0.8478, 0.1192, 0.5973], ["O", 0.9641, 0.5479, 0.9185], ["B", 0.4327, 0.1871, 0.8987], ["O", 0.4043, 0.7061, 0.7844], ["B", 0.6326, 0.4462, 0.6535], ["O", 0.3298, 0.16, 0.5955], ["O", 0.092, 0.0585, 0.8296], ["O", 0.0436, 0.8632, 0.6267], ["O", 0.9574, 0.2913, 0.797], ["O", 0.4346, 0.9252, 0.7972], ["B", 0.3619, 0.1058, 0.9425], ["O", 0.8336, 0.8143, 0.9491], ["Al", 0.143, 0.8463, 0.6512], ["O", 0.7838, 0.5404, 0.7399], ["B", 0.4539, 0.8047, 0.9017], ["O", 0.6066, 0.0228, 0.6349], ["B", 0.3034, 0.0452, 0.6872], ["O", 0.004, 0.01, 0.74], ["O", 0.322, 0.1333, 0.7061], ["B", 0.1531, 0.1221, 0.6626], ["O", 0.5647, 0.927, 0.8937], ["O", 0.2699, 0.5326, 0.9173], ["B", 0.6892, 0.2632, 0.785], ["O", 0.2575, 0.7699, 0.6363], ["O", 0.8035, 0.5985, 0.9629], ["B", 0.4737, 0.6343, 0.7903], ["B", 0.8193, 0.686, 0.9426], ["B", 0.4534, 0.4228, 0.7617], ["O", 0.6956, 0.9362, 0.855], ["O", 0.7767, 0.1469, 0.9643], ["O", 0.014, 0.035, 0.9631], ["O", 0.4996, 0.6051, 0.5953], ["O", 0.4511, 0.4994, 0.6898], ["B", 0.4676, 0.9351, 0.6899], ["B", 0.8707, 0.2183, 0.6187], ["O", 0.8037, 0.3692, 0.7799], ["O", 0.2043, 0.63, 0.687], ["B", 0.7796, 0.376, 0.8703], ["O", 0.2451, 0.2536, 0.6584], ["O", 0.9938, 0.9819, 0.9173], ["B", 0.371, 0.8814, 0.9459], ["O", 0.2978, 0.6674, 0.5972], ["B", 0.9463, 0.9466, 0.9434], ["B", 0.5268, 0.0622, 0.6243], ["B", 0.766, 0.8865, 0.8398], ["O", 0.6913, 0.8445, 0.5939], ["B", 0.3136, 0.6397, 0.9352], ["B", 0.7501, 0.6443, 0.7339], ["B", 0.9535, 0.3748, 0.7753], ["O", 0.922, 0.2066, 0.6428], ["O", 0.0534, 0.2972, 0.8871], ["O", 0.3122, 0.1209, 0.9654], ["Al", 0.3797, 0.422, 0.6599], ["O", 0.9452, 0.9538, 0.5956], ["O", 0.9691, 0.9931, 0.8704], ["B", 0.7448, 0.3706, 0.6178], ["O", 0.387, 0.2028, 0.9216], ["B", 0.0798, 0.0221, 0.7632], ["B", 0.8144, 0.0357, 0.7025], ["B", 0.9818, 0.0011, 0.8118], ["B", 0.9526, 0.8338, 0.6075], ["O", 0.2101, 0.376, 0.5959], ["B", 0.179, 0.3152, 0.8771], ["O", 0.5187, 0.4331, 0.6406], ["O", 0.4821, 0.8377, 0.6736], ["N", 0.023, 0.4763, 0.9609], ["O", 0.8418, 0.3259, 0.6126], ["O", 0.9706, 0.2715, 0.8432], ["B", 0.8599, 0.5605, 0.9061], ["O", 0.6455, 0.618, 0.7171], ["N", 0.3454, 0.8549, 0.9741], ["B", 0.3252, 0.5563, 0.8921], ["O", 0.3815, 0.998, 0.9338], ["O", 0.2148, 0.7181, 0.803], ["O", 0.2069, 0.0218, 0.6661], ["O", 0.5696, 0.005, 0.7081], ["N", 0.3852, 0.783, 0.9277], ["B", 0.3517, 0.7808, 0.796], ["O", 0.784, 0.018, 0.6749], ["O", 0.7974, 0.4943, 0.8826], ["O", 0.7805, 0.942, 0.8993], ["Al", 0.6452, 0.9079, 0.6522], ["O", 0.5616, 0.684, 0.8121], ["O", 0.2158, 0.0682, 0.7616], ["B", 0.9159, 0.9731, 0.8959], ["N", 0.4758, 0.1728, 0.8762], ["O", 0.4164, 0.6907, 0.8848], ["O", 0.319, 0.5367, 0.6455], ["N", 0.6371, 0.5157, 0.8261], ["B", 0.2556, 0.7572, 0.6088], ["O", 0.8169, 0.9606, 0.6339], ["O", 0.4928, 0.0622, 0.5958], ["O", 0.0014, 0.9831, 0.786], ["O", 0.8715, 0.7066, 0.5962], ["B", 0.9298, 0.4491, 0.9385], ["O", 0.8337, 0.7728, 0.7446], ["B", 0.8756, 0.9023, 0.7341], ["B", 0.5831, 0.5329, 0.6955], ["O", 0.8052, 0.3294, 0.935], ["B", 0.8344, 0.9851, 0.6061], ["O", 0.8511, 0.3121, 0.8786], ["O", 0.666, 0.3714, 0.5967], ["O", 0.0556, 0.52, 0.777], ["O", 0.5688, 0.1682, 0.7927], ["B", 0.0914, 0.6458, 0.6919], ["B", 0.6431, 0.6461, 0.8266], ["Al", 0.3238, 0.528, 0.6109], ["O", 0.0789, 0.4969, 0.8236], ["O", 0.462, 0.0692, 0.742], ["O", 0.8501, 0.9676, 0.8197], ["O", 0.149, 0.3407, 0.9647], ["B", 0.4105, 0.1238, 0.6076], ["O", 0.7932, 0.9191, 0.7156], ["O", 0.0635, 0.7285, 0.6755], ["B", 0.8424, 0.2106, 0.7364], ["B", 0.6584, 0.4236, 0.8364], ["B", 0.9031, 0.0782, 0.6532], ["O", 0.2777, 0.5882, 0.961], ["O", 0.8701, 0.165, 0.7127], ["O", 0.2195, 0.8327, 0.5935]]}, "structure_after_r2scan": {"lattice_angstrom": [[9.567, 5.524, 0.0], [-9.567, 5.524, 0.0], [0.0, 0.0, 50.057]], "sites_fractional": [["Ga", 0.9967, 0.4969, 0.5549], ["Ga", 0.1717, 0.835, 0.5596], ["Ga", 0.9956, 0.9977, 0.5601], ["Ga", 0.1688, 0.3363, 0.5619], ["Ga", 0.3294, 0.6677, 0.5598], ["Ga", 0.3305, 0.1689, 0.5598], ["Ga", 0.5013, 0.5102, 0.5609], ["Ga", 0.6686, 0.8349, 0.5576], ["Ga", 0.5011, 0.0085, 0.5596], ["Ga", 0.6666, 0.3364, 0.5619], ["Ga", 0.8377, 0.6721, 0.561], ["Ga", 0.8321, 0.16, 0.5632], ["N", 0.164, 0.6645, 0.5467], ["N", 0.3343, 0.0035, 0.5466], ["N", 0.1623, 0.1669, 0.5485], ["N", 0.3346, 0.5053, 0.5471], ["N", 0.4978, 0.8369, 0.5489], ["N", 0.499, 0.3397, 0.5489], ["N", 0.67, 0.6676, 0.5472], ["N", 0.8332, 0.9993, 0.546], ["N", 0.671, 0.1717, 0.5485], ["N", 0.8329, 0.5031, 0.5479], ["N", 0.0063, 0.8367, 0.5475], ["N", 0.998, 0.3301, 0.5486], ["Ga", 0.1672, 0.6673, 0.5076], ["Ga", 0.3335, 0.0007, 0.5082], ["Ga", 0.1657, 0.1665, 0.5091], ["Ga", 0.3336, 0.5003, 0.5086], ["Ga", 0.4995, 0.8341, 0.5087], ["Ga", 0.5, 0.3346, 0.5093], ["Ga", 0.6669, 0.6659, 0.5084], ["Ga", 0.8341, 0.0007, 0.508], ["Ga", 0.6683, 0.1679, 0.5093], ["Ga", 0.8317, 0.5004, 0.5083], ["Ga", 0.0009, 0.8342, 0.5087], ["Ga", 0.9996, 0.3308, 0.5088], ["N", 0.0, 0.5, 0.4958], ["N", 0.1667, 0.8333, 0.4958], ["N", 0.0, 0.0, 0.4958], ["N", 0.1667, 0.3333, 0.4958], ["N", 0.3333, 0.6667, 0.4958], ["N", 0.3333, 0.1667, 0.4958], ["N", 0.5, 0.5, 0.4958], ["N", 0.6667, 0.8333, 0.4958], ["N", 0.5, 0.0, 0.4958], ["N", 0.6667, 0.3333, 0.4958], ["N", 0.8333, 0.6667, 0.4958], ["N", 0.8333, 0.1667, 0.4958], ["Ga", 0.0, 0.5, 0.4567], ["Ga", 0.1667, 0.8333, 0.4567], ["Ga", 0.0, 0.0, 0.4567], ["Ga", 0.1667, 0.3333, 0.4567], ["Ga", 0.3333, 0.6667, 0.4567], ["Ga", 0.3333, 0.1667, 0.4567], ["Ga", 0.5, 0.5, 0.4567], ["Ga", 0.6667, 0.8333, 0.4567], ["Ga", 0.5, 0.0, 0.4567], ["Ga", 0.6667, 0.3333, 0.4567], ["Ga", 0.8333, 0.6667, 0.4567], ["Ga", 0.8333, 0.1667, 0.4567], ["N", 0.1667, 0.6667, 0.444], ["N", 0.3333, 1.0, 0.444], ["N", 0.1667, 0.1667, 0.444], ["N", 0.3333, 0.5, 0.444], ["N", 0.5, 0.8333, 0.444], ["N", 0.5, 0.3333, 0.444], ["N", 0.6667, 0.6667, 0.444], ["N", 0.8333, 1.0, 0.444], ["N", 0.6667, 0.1667, 0.444], ["N", 0.8333, 0.5, 0.444], ["N", 0.0, 0.8333, 0.444], ["N", 1.0, 0.3333, 0.444], ["Ga", 0.1667, 0.6667, 0.4049], ["Ga", 0.3333, 1.0, 0.4049], ["Ga", 0.1667, 0.1667, 0.4049], ["Ga", 0.3333, 0.5, 0.4049], ["Ga", 0.5, 0.8333, 0.4049], ["Ga", 0.5, 0.3333, 0.4049], ["Ga", 0.6667, 0.6667, 0.4049], ["Ga", 0.8333, 1.0, 0.4049], ["Ga", 0.6667, 0.1667, 0.4049], ["Ga", 0.8333, 0.5, 0.4049], ["Ga", 0.0, 0.8333, 0.4049], ["Ga", 1.0, 0.3333, 0.4049], ["N", 0.0, 0.5, 0.3921], ["N", 0.1667, 0.8333, 0.3921], ["N", 0.0, 0.0, 0.3921], ["N", 0.1667, 0.3333, 0.3921], ["N", 0.3333, 0.6667, 0.3921], ["N", 0.3333, 0.1667, 0.3921], ["N", 0.5, 0.5, 0.3921], ["N", 0.6667, 0.8333, 0.3921], ["N", 0.5, 0.0, 0.3921], ["N", 0.6667, 0.3333, 0.3921], ["N", 0.8333, 0.6667, 0.3921], ["N", 0.8333, 0.1667, 0.3921], ["Ga", 0.0, 0.5, 0.353], ["Ga", 0.1667, 0.8333, 0.353], ["Ga", 0.0, 0.0, 0.353], ["Ga", 0.1667, 0.3333, 0.353], ["Ga", 0.3333, 0.6667, 0.353], ["Ga", 0.3333, 0.1667, 0.353], ["Ga", 0.5, 0.5, 0.353], ["Ga", 0.6667, 0.8333, 0.353], ["Ga", 0.5, 0.0, 0.353], ["Ga", 0.6667, 0.3333, 0.353], ["Ga", 0.8333, 0.6667, 0.353], ["Ga", 0.8333, 0.1667, 0.353], ["N", 0.1667, 0.6667, 0.3402], ["N", 0.3333, 1.0, 0.3402], ["N", 0.1667, 0.1667, 0.3402], ["N", 0.3333, 0.5, 0.3402], ["N", 0.5, 0.8333, 0.3402], ["N", 0.5, 0.3333, 0.3402], ["N", 0.6667, 0.6667, 0.3402], ["N", 0.8333, 1.0, 0.3402], ["N", 0.6667, 0.1667, 0.3402], ["N", 0.8333, 0.5, 0.3402], ["N", 0.0, 0.8333, 0.3402], ["N", 1.0, 0.3333, 0.3402], ["H", 0.3333, 1.0, 0.3198], ["H", 0.1667, 0.1667, 0.3198], ["H", 0.3333, 0.5, 0.3198], ["H", 0.5, 0.8333, 0.3198], ["H", 0.6667, 0.6667, 0.3198], ["H", 0.6667, 0.1667, 0.3198], ["H", 0.8333, 0.5, 0.3198], ["H", 0.0, 0.8333, 0.3198], ["H", 1.0, 0.3333, 0.3198], ["Ga", 0.9968, 0.4939, 0.9981], ["Ga", 0.1882, 0.8399, 0.9988], ["Ga", 0.0049, 0.0014, 0.9983], ["Ga", 0.1625, 0.3288, 0.0007], ["Ga", 0.331, 0.687, 0.9958], ["Ga", 0.3311, 0.1642, 0.0], ["Ga", 0.4958, 0.4998, 0.0059], ["Ga", 0.6712, 0.8347, 0.0059], ["Ga", 0.4882, 0.9951, 0.9998], ["Ga", 0.6611, 0.3224, 0.9998], ["Ga", 0.8367, 0.6597, 0.9978], ["Ga", 0.827, 0.1639, 0.9995], ["N", 0.1612, 0.6619, 0.0128], ["N", 0.3337, 0.007, 0.0158], ["N", 0.1677, 0.1669, 0.013], ["N", 0.3318, 0.5056, 0.012], ["N", 0.5045, 0.8319, 0.0131], ["N", 0.4993, 0.3339, 0.0123], ["N", 0.6706, 0.6654, 0.0121], ["N", 0.8379, 0.0008, 0.0124], ["N", 0.6586, 0.1562, 0.0142], ["N", 0.8298, 0.4919, 0.012], ["N", 0.0058, 0.8311, 0.0096], ["N", 0.9946, 0.3277, 0.0134], ["Ga", 0.1655, 0.6657, 0.0511], ["Ga", 0.3332, 0.0006, 0.053], ["Ga", 0.1672, 0.167, 0.0516], ["Ga", 0.3308, 0.5013, 0.0514], ["Ga", 0.4983, 0.8329, 0.0521], ["Ga", 0.4998, 0.3309, 0.052], ["Ga", 0.6687, 0.6665, 0.0527], ["Ga", 0.8362, 0.003, 0.052], ["Ga", 0.6654, 0.1646, 0.052], ["Ga", 0.8339, 0.4983, 0.051], ["Ga", 0.0024, 0.8334, 0.0501], ["Ga", 0.9988, 0.3332, 0.0515], ["N", 0.0, 0.5, 0.0647], ["N", 0.1667, 0.8333, 0.0647], ["N", 0.0, 0.0, 0.0647], ["N", 0.1667, 0.3333, 0.0647], ["N", 0.3333, 0.6667, 0.0647], ["N", 0.3333, 0.1667, 0.0647], ["N", 0.5, 0.5, 0.0647], ["N", 0.6667, 0.8333, 0.0647], ["N", 0.5, 0.0, 0.0647], ["N", 0.6667, 0.3333, 0.0647], ["N", 0.8333, 0.6667, 0.0647], ["N", 0.8333, 0.1667, 0.0647], ["Ga", 0.0, 0.5, 0.1038], ["Ga", 0.1667, 0.8333, 0.1038], ["Ga", 0.0, 0.0, 0.1038], ["Ga", 0.1667, 0.3333, 0.1038], ["Ga", 0.3333, 0.6667, 0.1038], ["Ga", 0.3333, 0.1667, 0.1038], ["Ga", 0.5, 0.5, 0.1038], ["Ga", 0.6667, 0.8333, 0.1038], ["Ga", 0.5, 0.0, 0.1038], ["Ga", 0.6667, 0.3333, 0.1038], ["Ga", 0.8333, 0.6667, 0.1038], ["Ga", 0.8333, 0.1667, 0.1038], ["N", 0.1667, 0.6667, 0.1166], ["N", 0.3333, 1.0, 0.1166], ["N", 0.1667, 0.1667, 0.1166], ["N", 0.3333, 0.5, 0.1166], ["N", 0.5, 0.8333, 0.1166], ["N", 0.5, 0.3333, 0.1166], ["N", 0.6667, 0.6667, 0.1166], ["N", 0.8333, 1.0, 0.1166], ["N", 0.6667, 0.1667, 0.1166], ["N", 0.8333, 0.5, 0.1166], ["N", 0.0, 0.8333, 0.1166], ["N", 1.0, 0.3333, 0.1166], ["Ga", 0.1667, 0.6667, 0.1557], ["Ga", 0.3333, 1.0, 0.1557], ["Ga", 0.1667, 0.1667, 0.1557], ["Ga", 0.3333, 0.5, 0.1557], ["Ga", 0.5, 0.8333, 0.1557], ["Ga", 0.5, 0.3333, 0.1557], ["Ga", 0.6667, 0.6667, 0.1557], ["Ga", 0.8333, 1.0, 0.1557], ["Ga", 0.6667, 0.1667, 0.1557], ["Ga", 0.8333, 0.5, 0.1557], ["Ga", 0.0, 0.8333, 0.1557], ["Ga", 1.0, 0.3333, 0.1557], ["N", 0.0, 0.5, 0.1684], ["N", 0.1667, 0.8333, 0.1684], ["N", 0.0, 0.0, 0.1684], ["N", 0.1667, 0.3333, 0.1684], ["N", 0.3333, 0.6667, 0.1684], ["N", 0.3333, 0.1667, 0.1684], ["N", 0.5, 0.5, 0.1684], ["N", 0.6667, 0.8333, 0.1684], ["N", 0.5, 0.0, 0.1684], ["N", 0.6667, 0.3333, 0.1684], ["N", 0.8333, 0.6667, 0.1684], ["N", 0.8333, 0.1667, 0.1684], ["Ga", 0.0, 0.5, 0.2075], ["Ga", 0.1667, 0.8333, 0.2075], ["Ga", 0.0, 0.0, 0.2075], ["Ga", 0.1667, 0.3333, 0.2075], ["Ga", 0.3333, 0.6667, 0.2075], ["Ga", 0.3333, 0.1667, 0.2075], ["Ga", 0.5, 0.5, 0.2075], ["Ga", 0.6667, 0.8333, 0.2075], ["Ga", 0.5, 0.0, 0.2075], ["Ga", 0.6667, 0.3333, 0.2075], ["Ga", 0.8333, 0.6667, 0.2075], ["Ga", 0.8333, 0.1667, 0.2075], ["N", 0.1667, 0.6667, 0.2203], ["N", 0.3333, 1.0, 0.2203], ["N", 0.1667, 0.1667, 0.2203], ["N", 0.3333, 0.5, 0.2203], ["N", 0.5, 0.8333, 0.2203], ["N", 0.5, 0.3333, 0.2203], ["N", 0.6667, 0.6667, 0.2203], ["N", 0.8333, 1.0, 0.2203], ["N", 0.6667, 0.1667, 0.2203], ["N", 0.8333, 0.5, 0.2203], ["N", 0.0, 0.8333, 0.2203], ["N", 1.0, 0.3333, 0.2203], ["H", 0.3333, 1.0, 0.2407], ["H", 0.1667, 0.1667, 0.2407], ["H", 0.3333, 0.5, 0.2407], ["H", 0.5, 0.8333, 0.2407], ["H", 0.6667, 0.6667, 0.2407], ["H", 0.6667, 0.1667, 0.2407], ["H", 0.8333, 0.5, 0.2407], ["H", 0.0, 0.8333, 0.2407], ["H", 1.0, 0.3333, 0.2407], ["O", 0.6962, 0.1563, 0.7463], ["B", 0.5647, 0.1913, 0.8514], ["B", 0.5869, 0.7203, 0.6096], ["O", 0.8221, 0.6595, 0.9164], ["B", 0.5599, 0.0677, 0.7334], ["B", 0.5181, 0.0508, 0.8076], ["Al", 0.3522, 0.1483, 0.7421], ["N", 0.5048, 0.5468, 0.7732], ["O", 0.4602, 0.3262, 0.7481], ["O", 0.346, 0.9421, 0.6857], ["B", 0.0921, 0.1083, 0.8544], ["O", 0.9511, 0.3008, 0.7485], ["O", 0.3183, 0.4681, 0.875], ["O", 0.7116, 0.3918, 0.6433], ["B", 0.8709, 0.5322, 0.7262], ["B", 0.1433, 0.4597, 0.9602], ["O", 0.429, 0.0938, 0.6344], ["N", 0.9624, 0.5281, 0.7115], ["N", 0.6925, 0.3341, 0.8469], ["O", 0.7423, 0.7702, 0.8451], ["B", 0.6988, 0.9594, 0.8847], ["O", 0.6279, 0.2506, 0.966], ["Al", 0.3038, 0.6671, 0.6639], ["O", 0.9989, 0.0496, 0.6651], ["B", 0.74, 0.2447, 0.955], ["B", 0.1226, 0.5856, 0.7958], ["B", 0.0147, 0.3684, 0.8186], ["B", 0.9759, 0.3198, 0.8681], ["O", 0.5613, 0.7298, 0.6351], ["O", 0.655, 0.4885, 0.6795], ["O", 0.2031, 0.2307, 0.8639], ["O", 0.5097, 0.083, 0.8336], ["N", 0.8403, 0.1089, 0.5982], ["O", 0.9684, 0.5614, 0.9192], ["B", 0.4582, 0.1959, 0.8983], ["O", 0.4087, 0.6954, 0.7829], ["B", 0.6186, 0.4307, 0.6542], ["O", 0.3218, 0.1498, 0.5961], ["O", 0.09, 0.0798, 0.8279], ["O", 0.0303, 0.8502, 0.6289], ["O", 0.9714, 0.2985, 0.7955], ["O", 0.457, 0.9187, 0.7985], ["B", 0.3764, 0.1172, 0.9419], ["O", 0.8453, 0.8244, 0.9501], ["Al", 0.1235, 0.8285, 0.654], ["O", 0.7723, 0.5376, 0.7397], ["B", 0.4722, 0.8203, 0.9036], ["O", 0.5863, 0.9941, 0.6341], ["B", 0.2917, 0.0325, 0.6894], ["O", 0.0025, 0.0132, 0.7386], ["O", 0.3164, 0.1263, 0.7075], ["B", 0.1384, 0.1071, 0.6649], ["O", 0.5833, 0.9464, 0.8983], ["O", 0.2947, 0.5427, 0.9177], ["B", 0.6984, 0.2298, 0.7735], ["O", 0.2421, 0.7547, 0.6378], ["O", 0.8032, 0.6039, 0.963], ["B", 0.4956, 0.6447, 0.7897], ["B", 0.824, 0.6941, 0.9426], ["B", 0.478, 0.4341, 0.7612], ["O", 0.7056, 0.9578, 0.8579], ["O", 0.7852, 0.1576, 0.9642], ["O", 0.0248, 0.0438, 0.9634], ["O", 0.495, 0.5941, 0.5959], ["O", 0.4454, 0.4948, 0.6904], ["B", 0.4546, 0.9209, 0.6921], ["B", 0.8599, 0.2062, 0.6198], ["O", 0.8085, 0.3533, 0.7763], ["O", 0.1821, 0.6057, 0.6878], ["B", 0.7912, 0.3907, 0.8694], ["O", 0.2318, 0.2389, 0.6614], ["O", 0.0085, 0.9886, 0.9175], ["B", 0.3763, 0.8869, 0.9463], ["O", 0.2964, 0.6637, 0.5985], ["B", 0.9585, 0.9556, 0.9432], ["B", 0.5117, 0.0417, 0.6243], ["B", 0.7672, 0.9038, 0.8413], ["O", 0.6844, 0.8351, 0.5948], ["B", 0.3263, 0.6463, 0.9357], ["B", 0.7483, 0.6472, 0.733], ["B", 0.9533, 0.3732, 0.7734], ["O", 0.9059, 0.1924, 0.6441], ["O", 0.0759, 0.3273, 0.8853], ["O", 0.3241, 0.1332, 0.9647], ["Al", 0.3661, 0.4074, 0.6617], ["O", 0.9395, 0.9447, 0.5964], ["O", 0.9871, 0.017, 0.8708], ["B", 0.7344, 0.3585, 0.6185], ["O", 0.4129, 0.2153, 0.9213], ["B", 0.0742, 0.0365, 0.7629], ["B", 0.7965, 0.0256, 0.7028], ["B", 0.9762, 0.0226, 0.8111], ["B", 0.9458, 0.824, 0.6086], ["O", 0.2046, 0.3723, 0.5965], ["B", 0.1983, 0.3396, 0.875], ["O", 0.5011, 0.4116, 0.6418], ["O", 0.4677, 0.8225, 0.6756], ["N", 0.0277, 0.484, 0.9608], ["O", 0.8314, 0.3138, 0.6133], ["O", 0.9872, 0.2944, 0.842], ["B", 0.8646, 0.5716, 0.9058], ["O", 0.6476, 0.625, 0.7154], ["N", 0.3448, 0.8579, 0.9746], ["B", 0.3498, 0.574, 0.8922], ["O", 0.3903, 0.0042, 0.9344], ["O", 0.2238, 0.7261, 0.7969], ["O", 0.19, 0.0051, 0.669], ["O", 0.5566, 0.9916, 0.7108], ["N", 0.3954, 0.7904, 0.9291], ["B", 0.3636, 0.78, 0.7936], ["O", 0.7665, 0.0013, 0.6753], ["O", 0.8038, 0.5062, 0.8825], ["O", 0.8051, 0.9754, 0.9012], ["Al", 0.6299, 0.8882, 0.6533], ["O", 0.5714, 0.6968, 0.8128], ["O", 0.2112, 0.0833, 0.763], ["B", 0.9355, 0.9952, 0.8962], ["N", 0.5009, 0.1751, 0.8763], ["O", 0.4411, 0.7107, 0.8863], ["O", 0.3093, 0.5258, 0.6467], ["N", 0.6539, 0.5361, 0.8275], ["B", 0.2466, 0.7478, 0.6103], ["O", 0.8073, 0.9481, 0.6345], ["O", 0.4868, 0.0545, 0.5959], ["O", 0.9893, 0.0077, 0.7846], ["O", 0.867, 0.6976, 0.5967], ["B", 0.9344, 0.46, 0.9383], ["O", 0.8373, 0.7741, 0.7438], ["B", 0.8739, 0.9034, 0.7339], ["B", 0.5794, 0.5318, 0.6952], ["O", 0.8094, 0.3403, 0.935], ["B", 0.8268, 0.9744, 0.607], ["O", 0.8689, 0.3338, 0.878], ["O", 0.6606, 0.3655, 0.5971], ["O", 0.0553, 0.5203, 0.7732], ["O", 0.5925, 0.1606, 0.7901], ["B", 0.0628, 0.6125, 0.6925], ["B", 0.6548, 0.6636, 0.8279], ["Al", 0.3204, 0.5218, 0.6122], ["O", 0.09, 0.5125, 0.8199], ["O", 0.4508, 0.0647, 0.7437], ["O", 0.8456, 0.9825, 0.8205], ["O", 0.1506, 0.3456, 0.9648], ["B", 0.3995, 0.1095, 0.6083], ["O", 0.7819, 0.917, 0.7174], ["O", 0.0443, 0.7088, 0.6779], ["B", 0.8421, 0.2105, 0.7354], ["B", 0.6704, 0.437, 0.8358], ["B", 0.8887, 0.0635, 0.6542], ["O", 0.2828, 0.5922, 0.9613], ["O", 0.8433, 0.157, 0.7111], ["O", 0.21, 0.823, 0.5948]]}, "definitions": "The barrier for holes is the channel's valence edge less the insulator's, and that for electrons is the insulator's conduction edge less the channel's. By our own rule, the glass's valence edge passes over one filled level for every 20 anions, which in oxides usually puts it 0.2 to 0.7 eV under the highest, and with nitrogen can put it further. Its conduction edge passes over up to as many empty levels that are spread over fewer than ten atoms.", "run_times": ["r²SCAN and HSE06 on the channel's crystal (4 atoms): 11 s on 16 vCPUs (Intel Xeon).", "melt, quench and vibrations of the glass with PET-MAD, 6 runs (136 atoms): 2,323 to 4,282 s each on 4 vCPUs (AMD EPYC).", "r²SCAN relaxation of the glass in the DFT code, 6 runs (136 atoms): 368 to 772 s each on 16 vCPUs (Intel Xeon).", "levels of the glass in the DFT code, once with HSE06 and twice with dielectric-dependent PBE0, 6 runs (136 atoms): 414 to 582 s each on 16 vCPUs (Intel Xeon).", "melt and quench of the insulator on the channel with PET-MAD, 10 runs (320 atoms): 1,264 to 1,703 s each on 16 vCPUs (AMD EPYC, Intel Xeon).", "r²SCAN relaxation of the stack in the DFT code, 10 runs (410 atoms): 531 to 2,457 s each on 16 vCPUs (Intel Xeon)."]}